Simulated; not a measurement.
{"formula": "Au4SnSb3", "space_group": "Imm2", "property": "Bader charges", "method": {"name": "r²SCAN, with Bader's analysis of the density", "program": "our DFT code", "known_error": "In our tests on over 100 crystals, our DFT code's and VASP's mean charges of an element differed by 0.01 e in the median, and by about 0.3 e at most, in perchlorates, where our DFT code's match a calculation with all the electrons."}, "notes": ["Sites are numbered by element in the order of the structure's list, and are given only where an element's atoms differ by 0.05 e or more.", "A Bader charge is not an oxidation state: in a salt it's usually smaller, and in an alloy it also counts how the atoms share the space.", "Our own script averages the atoms' charges, and gives any maximum of the density on a bond between two like atoms of a non-metal or metalloid to those atoms.", "Electrons between the atoms, as in an electride, count as an atom's unless the density has a maximum there.", "The values leave out spin–orbit coupling."], "caution": "The crystal's structure or ground state is in some doubt; see the notes after the results.", "values": {"mean_charges_e": {"Au": -0.51, "Sn": 0.74, "Sb": 0.44}, "charges_of_unlike_sites_e": {"Sb1": 0.47, "Sb2": 0.42}, "mean_basin_volumes_Å3": {"Au": 22.8, "Sn": 22.2, "Sb": 25.2}}, "structure": {"cell": {"a": 4.416, "b": 11.179, "c": 7.651}, "sites": [["Au", "4d", 0, 0.1252, 0], ["Au", "4d", 0, 0.3758, 0.0058], ["Sn", "2a", 0, 0, 0.6691], ["Sb", "2b", 0, 0.5, 0.6676], ["Sb", "4d", 0, 0.2532, 0.3374]], "relaxed_in": "r²SCAN", "starting_structure": "a calculated one, made by putting other elements into a structure from the Materials Project or the Crystallography Open Database and relaxing it with the learned potential PET-OMat"}, "ground_state": {"method": "r²SCAN", "program": "our DFT code", "energy_above_hull_meV_per_atom": 39, "magnetic_order": "none"}, "notes_on_the_results": {"notes": ["The remaining notes are on the crystal's structure and ground state.", "Another structure of this formula, one from Alexandria in space group Pm-3m, lies 14 meV per atom below the crystal."]}, "run_times": {"this_property": ["Our DFT code, r²SCAN single point with Bader charges (8 atoms, 540 k-points): 76 s on 4 vCPUs (Intel Xeon)."]}}